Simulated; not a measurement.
{"formula": "Ga2V4O9", "space_group": "C2/c", "property": "magnetic ground state among collinear orders", "method": {"name": "r²SCAN+U (U = 1 eV on V)", "program": "dft", "known_error": "On oxides and halides with a U in our tests, it told rightly whether a magnet has a net moment or is an antiferromagnet in 158 of 184, missed measured ordered moments by 0.3 μB on average, and gave an order to 10 of 11 that really have none. Its competing phases and elements may have used one too. Put on one zero, their energies agreed within 0.13 meV per atom in nine of ten, but about one magnetic run in fifty ended in another state."}, "notes": ["The moments are spins alone, and a site's is that within a sphere whose radius is about 0.4 of its atom's shortest bond.", "A label such as V2 counts that element's sites, in the structure's order.", "In our tests on oxides, the gap in r²SCAN with a U missed measured ones by 0.5 eV on average, and was about as often too wide as too narrow.", "With a U, an order of the d orbitals can distort a crystal far more than it really does."], "caution": "Some of these results are doubtful; see the notes after them.", "values": {"magnetic_order": "antiferromagnetic", "kind_of_order_is_decided_in_this_method": true, "net_moment_μB_per_formula_unit": 0.0, "site_moments_μB": {"V2": [1.51, -1.51], "V1": [1.5, -1.5]}, "list_of_orders": [{"order": "the ground state's order (spins opposed in none of the V–V pairs at 2.81 Å, 1/3 at 2.95 Å, 1/3 at 3.38 Å and 1/3 at 3.72 Å)", "energy_meV_per_magnetic_atom": -1.5}, {"order": "spins opposed in none of the V–V pairs at 2.81 Å, 1/3 at 2.95 Å, 2/3 at 3.38 Å and 1/3 at 3.72 Å", "energy_meV_per_magnetic_atom": -1.3}, {"order": "spins opposed in all of the V–V pairs at 2.81 Å, all at 2.95 Å, none at 3.38 Å and none at 3.72 Å", "energy_meV_per_magnetic_atom": -1.0}, {"order": "parallel spins", "energy_meV_per_magnetic_atom": 0}]}, "structure": {"cell": {"a": 8.75, "b": 5.021, "c": 13.68, "beta": 90.66}, "sites": [["Ga", "8f", 0.0005, 0.0048, 0.1468], ["V", "8f", 0.1652, 0.4918, 0.8135], ["V", "8f", 0.1646, 0.4995, 0.517], ["O", "4e", 0, 0.3004, 0.25], ["O", "8f", 0.0105, 0.3384, 0.9156], ["O", "8f", 0.1514, 0.1473, 0.7529], ["O", "8f", 0.1656, 0.2014, 0.4157], ["O", "8f", 0.179, 0.1506, 0.0842]], "relaxed_in": "r²SCAN+U (U = 1 eV on V)", "starting_structure": "a calculated one from the Alexandria database"}, "ground_state": {"method": "r²SCAN+U", "program": "dft", "energy_above_hull_meV_per_atom": 34}, "notes_on_the_results": {"notes": ["By their coarse meshes of k-points, the list's energies can be several meV off.", "The crystal's relaxation began in space group P-3c1 with 30 atoms in the primitive cell, and didn't keep that symmetry.", "Spins are parallel out to 2.78 Å, and opposed in all of the V2–V2 pairs at 2.91 Å and in none at 2.96 Å. The spins form (100) layers 1.5 to 2.9 Å apart, two up and two down.", "This is the lowest state found from 53 collinear starts. The list's distances and energies, per V, are from rougher runs with fewer k-points, on the structure relaxed from parallel spins. With the two compared states relaxed and with the full k-points, this state lies 12.2 meV per V below parallel spins. The list leaves out further states, from +0.4 up.", "This order ends lower than in the list, after a relaxation that shifts atoms by up to 0.05 Å.", "The electrons with a U may settle in several states, and this is the lowest that a search found in this cell. The orbitals with a U have less symmetry than the starting structure, and the atoms were free to follow."]}}